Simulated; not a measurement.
{"formula": "ZrRuP", "space_group": "P-62m", "property": "optical response and colour of a metal", "method": {"name": "r²SCAN", "program": "dft", "known_error": "In our tests on 21 metals, its reflectance near 633 nm missed the measured one by 4 percentage points in the median, but by 19 to 28 in copper, TiN and AuAl₂, and in an earlier test by 38 in VN."}, "notes": ["The spectrum is that of independent particles, without local fields or spin–orbit coupling. The free electrons' damping isn't calculated, but taken as 0.1 eV. The transitions between bands are smeared by 0.1 eV, and their lifetimes, which would smooth peaks and dips, are left out.", "A reflectance is a flat surface's at normal incidence, and the colour is that of its mirror reflection in daylight. They and ε are means over polarisations. The film is free-standing and has that mean ε, and the sunlight is AM1.5G. The sphere is far smaller than the wavelength, and a value for a range is a mean over photon energy.", "The lowest plasmon is taken as the first energy at which ε₁ rises through zero with an ε₂ under 2, or under 5 if that zero is sharp. The strongest peak of energy loss can lie far higher. Over 8 eV ε₁ often grazes zero, so the plasmon can be many eV wide, and another zero could have counted. Its energy hasn't been tested against measurement.", "The remaining notes are on the crystal's structure and ground state.", "A real form can lie above another if it is made at high pressure or temperature. DFT can also misrank two forms, as r²SCAN puts rutile above anatase, and hcp Co above bcc."], "caution": "The crystal's structure or ground state is in some doubt; see the notes after the results.", "structure": {"cell": {"a": 6.443, "c": 3.811}, "sites": [["Zr", "3f", 0.4165, 0, 0], ["Ru", "3g", 0.7552, 0, 0.5], ["P", "1a", 0, 0, 0], ["P", "2d", "1/3", "2/3", 0.5]], "relaxed_in": "r²SCAN", "starting_structure": "a calculated one from the Materials Project"}, "values": {"unscreened_plasma_energy_of_free_electrons_eV": 2.91, "least_unscreened_plasma_energy_over_polarisations_eV": 2.02, "polarisation_of_plasmon_and_onset": "along c", "lowest_plasmon_eV": 20.88, "interband_onset_eV": null, "reflectance_percent": {"450 nm": 51, "550 nm": 53, "633 nm": 51, "650 nm": 51}, "permittivity_at_633_nm": {"ε1": 13, "ε2": 20}, "interband_ε2": {"0.5 eV": 37, "0.75 eV": 36, "1 eV": 26, "1.25 eV": 25, "1.5 eV": 22, "2 eV": 21, "3 eV": 20, "5 eV": 9.5}, "colour_CIELAB": {"L*": 78, "a*": -1, "b*": 2, "C*": 2}, "sunlight_absorbed_by_an_opaque_piece_percent": 47, "daylight_through_a_10_nm_film_percent": 18, "width_of_hyperbolic_range_eV": 0.0, "absorption_of_a_small_sphere_in_water_um2_per_um3": {"400 to 700 nm": 10, "700 to 1350 nm": 4.3}, "mean_interband_ε2_from_800_to_2500_nm": 30}, "ground_state": {"method": "r²SCAN", "program": "dft", "energy_above_hull_meV_per_atom": 17, "magnetic_order": "none"}, "notes_on_the_results": {"notes": ["The free electrons' plasma energy is 2.91 eV (2.0 across c and 4.2 along c). The plasmon is given for light polarised along c, where the crystal conducts best. That polarisation's ε₁ first rises through zero at 0.89 eV, but with an ε₂ of 25 that is too damped to count as a plasmon. The lowest zero that is sharp, or has little loss, is the plasmon at 20.88 eV.", "Up to 8 eV, the mean ε₂ of the transitions between bands has a local peak of 49 at 0.6 eV. For light polarised along c, the ε₂ of the transitions between bands is already over 1 at 0.3 eV, the lowest energy that is looked at, so no onset is given. A clear window, in which it stays under 1 just above the plasmon, is looked for only where the plasmon lies under 5 eV.", "At 633 nm, depending on the polarisation, it reflects 49% across c and 55% along c, a contrast of 5 points by the unrounded values.", "The absorption of a small sphere of it in water has no strong, clear peak between 0.5 and 5 eV, but rises to 51 μm² per μm³ by 5 eV. The sphere's plasmon needs ε₁ near −3.5 and a small ε₂.", "From 3.64 eV to 5.35 eV, ε₁ is negative for one polarisation and positive for another, and that is the widest of several such stretches. But to count as hyperbolic it has to be larger in size than ε₂ in both, and no such range is 0.05 eV wide. Within that stretch it comes nearest at 4.19 eV, where ε is −3.0 + 13i across c and 2.6 + 11i along c.", "The remaining notes are on the crystal's structure and ground state.", "The crystal lies 17 meV per atom above another structure of this formula, one from the Materials Project in space group Pnma."]}, "run_times": {"this_property": ["r²SCAN single point with independent-particle optics (9 atoms, 588 k-points, 72 empty bands): 38 min on 4 vCPUs (AMD EPYC)."]}}